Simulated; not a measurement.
{"formula": "Cd4As2I3", "space_group": "Pa-3", "property": "the band gap in LAK, TASK, mTASK or HLE17, semilocal stand-ins for a hybrid", "method": {"name": "a meta-GGA made for gaps, starting from the crystal as relaxed in r²SCAN+rVV10", "program": "VASP 6.6.1", "settings": {"functional": "HLE17"}, "run_in": "HLE17", "in_general": "Each meta-GGA is self-consistent on the ground state's structure and magnetic order, without spin–orbit coupling. Against measured gaps, our mean signed errors for s–p semiconductors and for insulators over 4.5 eV were: TASK +0.1 and −0.5 eV, mTASK +0.4 and +0.5, LAK −0.2 and −2.4, HLE17 −0.3 and −1.7, and r²SCAN −0.6 and −2.5. All were low for oxides with empty d shells, and TASK averaged −0.7 in oxides and fluorides. VASP gives the levels, and our own scripts find the band edges. Any check in GPAW calls Libxc through a wrapper of our own for LAK and HLE17, and makes some of its PAW files afresh.", "caveats": ["HLE17's authors scaled its exchange and correlation empirically, partly to match semiconductors' measured band gaps, and this crystal may have been among those used."]}, "structure": {"cell": {"a": 13.018}, "sites": [["Cd", "8c", 0.2174, 0.2174, 0.2174], ["Cd", "24d", 0.0003, 0.244, 0.5332], ["As", "8c", 0.1029, 0.1029, 0.1029], ["As", "8c", 0.4465, 0.4465, 0.4465], ["I", "24d", 0.0619, 0.7427, 0.6879]], "relaxed_in": "r²SCAN+rVV10", "starting_structure": "a measured one from the Crystallography Open Database"}, "values": {"band_gap_in_HLE17_in_eV": 1.74, "excess_of_the_least_direct_gap_over_the_band_gap_in_HLE17_in_eV": 0}, "notes_on_the_results": {"notes": ["Band gap in HLE17, by VASP, on the structure that r²SCAN+rVV10 gave: 1.74 eV, direct, at Γ.", "Band gap in r²SCAN+rVV10 itself, by our DFT code in the ground state: 1.82 eV, indirect, from a point near k = (0.33, 0, 0) to Γ. Here k is in the reciprocal axes of the conventional cell."]}, "run_times": {"this_calculation": ["VASP, HLE17 ground state and band-edge search (72 atoms, 4 k-points): 33 min on 60 vCPUs (Intel Xeon)."]}}